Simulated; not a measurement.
{"formula": "Mg2SnS4", "space_group": "Pnma", "property": "point defect", "of": {"defect": "interstitial Sn"}, "method": {"name": "r²SCAN supercell at one k-point, searched from several starting structures in PBEsol, corrected for its size, and set against HSE06's band edges", "program": "VASP 6.6.1, with our DFT code for the band edges and the permittivity, and pydefect 0.10.1 for the correction"}, "notes": ["Charges from +4 to 0 were calculated, in a supercell of 56 atoms whose images lie 9.8 Å apart. There, at one mean-value k-point, away from Γ, VASP relaxed 19 defect structures with PBEsol, and then, with r²SCAN, the best at each charge that the defect held. A relaxation stops, often at its first step in the second functional, once it is predicted to gain under 4 meV more in the first or 8 meV in the second, and that gain is counted. One that runs out of steps may have up to 50 meV left. The size correction (after Kumagai and Oba) uses a static permittivity of 9.5 to 10.8 by axis.", "The remaining notes are on the crystal's structure and ground state.", "The gap in r²SCAN is typically 20 to 30% too narrow, by our tests."], "caution": "Some of these results are doubtful; see the notes after them.", "structure": {"cell": {"a": 13.011, "b": 7.541, "c": 6.242}, "sites": [["Mg", "4a", 0, 0, 0], ["Mg", "4c", 0.2306, 0.25, 0.4987], ["Sn", "4c", 0.41, 0.25, 0.9247], ["S", "4c", 0.0752, 0.25, 0.7511], ["S", "4c", 0.4078, 0.25, 0.3036], ["S", "8d", 0.1683, 0.5041, 0.2428]], "relaxed_in": "r²SCAN", "starting_structure": "a calculated one from the Materials Project"}, "values": {"host_band_gap_eV": 3.24, "stable_charges": [4, 3, 2, 0], "further_charges_may_be_stable": true, "transition_levels": [{"charges": "+4/+3", "above_valence_band_eV": 0.61, "below_conduction_band_eV": 2.63}, {"charges": "+3/+2", "above_valence_band_eV": 0.74, "below_conduction_band_eV": 2.51}, {"charges": "+2/0", "above_valence_band_eV": 2.0, "below_conduction_band_eV": 1.24}], "formation_energy_with_fermi_level_at_valence_band_top_eV": {"+4": -2.12, "+3": -1.51, "+2": -0.78, "+1": 1.3, "0": 3.22}, "formation_energy_with_fermi_level_in_mid_gap_eV": 2.46, "growth_for_these_energies": {"favours_the_defect": "most", "chemical_potentials_from_elements_at_0_K_eV": {"Sn": -0.48}, "in_equilibrium_with": ["the phases into which the crystal would decompose, in its place", "solid SnS₂ from the Materials Project", "solid Sn₂S₃ from the Materials Project"]}, "opposite_growth": {"chemical_potentials_from_elements_at_0_K_eV": {"Sn": -1.48}, "in_equilibrium_with": ["the phases into which the crystal would decompose, in its place", "elemental S", "solid SnS₂ from the Materials Project"], "adds_to_formation_energy_eV": 0.99}, "unpaired_electrons": {"+4": 0, "+3": 1, "+2": 0, "0": 0}, "capture_of_a_carrier": {"charge_before": 0, "captures": "hole", "zero_phonon_line_eV": 1.92, "relaxation_energy_eV": 0.47, "mean_phonon_energy_meV": 25, "huang_rhys_factor": 19.1, "classical_barrier_to_nonradiative_capture_eV": 1.11, "emission_peak_if_radiative_eV": 1.45, "emission_width_at_300_K_eV": 0.38}}, "ground_state": {"method": "r²SCAN", "program": "our DFT code", "energy_above_hull_meV_per_atom": 10, "magnetic_order": "none"}, "notes_on_the_results": {"notes": ["Aligned by the mean electrostatic potential, HSE06's valence-band top lies 0.42 eV below r²SCAN's, and its conduction-band bottom 0.14 eV above r²SCAN's, whose gap is 2.69 eV with the supercell's settings. These values leave out spin–orbit coupling, which hardly changes the ground state's gap. Unless it is said below, a deep level stays put while those edges move, so its depth changes by that edge's shift.", "The level (+2/0) takes more than one electron at once, but there the charge +1 lies 0.08 eV higher, so near that a negative U isn't shown.", "At a charge of +2, it has 5 S at 2.55 to 2.89 Å and 1 Sn at 3.05 Å. At a charge of +3, with one unpaired electron and 75% of the atoms' spin on one Sn and two S, it has 4 S at 2.52 to 2.62 Å, and one Mg atom has moved 2.0 Å away from it. At a charge of +4, it has 4 S at 2.38 to 2.45 Å, and one Mg atom has moved 2.0 Å away from it. At a charge of 0, it has 6 S at 2.61 to 2.84 Å and 1 Sn at 3.14 Å, and one Sn atom has moved 1.1 Å away from it.", "These energies put the crystal 10 meV per atom above its competing phases of other formulas, which is within the functional's error, so it is taken as level with them, which narrows the chemical potentials' range or fixes them. From its element at 0 K, whatever else that would form, it costs 0.49 eV less.", "At a charge of 0 the defect can capture a hole from the valence-band top, which frees 1.92 eV. The atoms then move, by 3.3 amu^½ Å in mass-weighted distance, and give 0.47 eV to phonons, so the emission peaks at 1.45 eV. Of that relaxation, 0.12 eV is the correction for the cell's size, mostly for the ions' polarisation beyond it. The motion and its forces are only those within the cell. By the forces that set off that motion, the phonons' mean energy is 25 meV, and so the Huang–Rhys factor is 19. That makes the band 0.25 eV wide at half its height in the cold, and 0.38 eV at 300 K. The two states' parabolas cross 1.1 eV up, which is the classical barrier to capture without light. Any error in HSE06's gap passes into these energies. This capture is at the level (+1/0), 1.92 eV above the valence-band top and 1.33 eV below the conduction-band bottom. That isn't among the levels above, since the state at a charge of +1 misses being stable by 0.08 eV where it comes nearest. In that state, with one unpaired electron and 74% of the atoms' spin on one Sn and two S, it has 6 S at 2.66 to 2.78 Å and 1 Sn at 3.11 Å, and one Sn atom has moved 1.0 Å away from it. Stiff modes rule the phonons' mean energy, so the Huang–Rhys factor is a lower bound. In our tests in GaN, this method's emission peaks were 0.15 to 0.9 eV too low.", "No run was made at a negative charge, since the search stops where PBEsol shows no level of the defect's own for more electrons, so such a state isn't ruled out.", "With the Fermi level less than 0.53 eV above the valence-band top its energy is below zero, so it would form until it had pushed the Fermi level back.", "The size correction reaches 3.5 eV, so the energy at a charge of +4 and +3 is less sure. The charge +3 is stable by only 0.06 eV, which is within this method's error, so it may not be stable at all. Each charge's spin was chosen at a k-point that splits degenerate levels, and in PBEsol unless another came close there, so a higher one may be the true one. Only its likeliest places were calculated, so a lower one may have been missed. At a charge of +3 and +4 it has pushed one Mg so far that it may have taken that atom's site, and left that atom as the interstitial. The two may then cost less apart. Only the nearest neighbours are listed, so longer bonds may be left out. HSE06 often makes so wide a gap too narrow, by a few tenths of an eV or, in the widest, by over 2 eV, so levels may lie further from one edge or both than is given, and one just inside the true gap may be missed. The edges' error also passes into the formation energies of charged states, and of those with a shallow or localised carrier."], "on_the_method": {"known_error": "This sort of defect wasn't checked systematically, but donors' levels deeper than 0.1 eV were 0.4 eV from measured ones on average, and anion vacancies' 0.6 eV; formation energies were 0.5 eV off for Schottky and Frenkel pairs, nearly all in halides, and a like calculation of neutral oxygen vacancies was 0.8 eV off."}}, "run_times": {"this_property": ["Our DFT code, r²SCAN single point (28 atoms, 18 k-points): 11 s on 4 vCPUs (AMD EPYC).", "Our DFT code, HSE06 single point (28 atoms, 18 k-points): 98 s on 32 vCPUs (Intel Xeon).", "Our DFT code, r²SCAN single point with band energies (28 atoms, 32 k-points, bands at 4 k-points): 16 s on 4 vCPUs (AMD EPYC).", "Our DFT code, r²SCAN DFPT Γ-point phonons, permittivity and Born charges with their ground state (28 atoms, 24 k-points, further k-points of its own for the field's response): 2.8 min on 16 vCPUs (AMD EPYC).", "pydefect, finite-size charge corrections, 20 runs: 2 s each on 4 vCPUs, summing to 40 s.", "Its runs, timed or not, include those on the perfect crystal, and any on an element, but not those behind its hull of competing phases."]}}